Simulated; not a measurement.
{"material": "amorphous Y₀.₇Hf₀.₃O₁.₄₁N₀.₁₆ on 4H-SiC", "family": "amorphous insulators on GaN and silicon carbide", "design": {"channel": "4H-SiC", "host": "Y", "guest": "Hf", "share": 0.3, "nitrogen": 0.1}, "what": "one cell of amorphous Y₀.₇Hf₀.₃O₁.₄₁N₀.₁₆", "formula": "Hf12Y28N6O57", "method": "Quenched from the melt with the learned potential PET-MAD, which also gave the vibrations, and relaxed with its cell in r²SCAN (our DFT code). The gap with vibrations is from one snapshot, so its difference from the gap at rest is noisy. A gap is at Γ. It passes over one filled level for every 20 anions, and up to as many empty ones that are spread over fewer than ten atoms. The optical permittivity is from r²SCAN in VASP.", "check_against_measurements": {"summary": "Barriers for holes were compared with 18 photoemission values from three groups, mostly of simple oxides on GaN. A change of insulator within one group's values was 0.63 eV off, against 1.03 eV for predicting no change, but among the metal oxides alone it was hardly better than predicting no change. Barriers for electrons failed the same check (1.6 eV off, no better than no change), and oxynitrides, the interface's own dipole and the other properties are unchecked.", "properties": {"barrier for holes": {"bar": "missed, with an error in a change of 0.63 eV, where 0.5 was allowed and predicting no change gives 1.03", "least_change_taken_as_resolved": "0.65 eV"}}, "failed": {"barrier for electrons": "an error in a change of 1.63 eV, against a bar of 0.50 and 1.60 for predicting no change"}}, "known_limit": "Against 12 measured cases on GaN and SiC, ten of this method's conduction edges were within about 0.8 eV, as often high as low. MgO's was about 3 eV too low, and that of an oxide of Al and Ti 1.5 eV too high. So a change in the barrier for electrons between insulators was no better than predicting none.", "caveats": ["By our own rule, a cell is partly crystallised if its cations' strongest Bragg peak is over half a perfect crystal's. Glassy ones have 0.15 to 0.4 of it, and some lie between.", "The hybrid's gaps of these glasses can miss those of real films by about 2 eV either way. Silica's is 9.9 eV against a measured 8.9 (Afanas'ev and Stesmans, 2000), and MgO's barriers on GaN are 2.3 eV for holes and 0.1 for electrons, against a measured 1.2 and 2.8 (Supardan and colleagues, 2019)."], "quench_ps": 13.8, "partly_crystallised": false, "density_g_cm3": 5.976, "optical_permittivity_zz": 3.939, "gap_ev": {"r2scan": 3.417, "hse06": 4.197, "dielectric_dependent_pbe0": 4.958, "dielectric_dependent_pbe0_with_vibrations": 4.73}, "cations": {"Hf": {"anions_around": 5.75, "median_bond_angstrom": 2.103}, "Y": {"anions_around": 6.071, "median_bond_angstrom": 2.287}}, "largest_force_left_ev_angstrom": 0.039, "structure_from_learned_potential": {"lattice_angstrom": [[11.606, 0.0, 0.0], [0.0, 11.606, 0.0], [0.0, 0.0, 11.606]], "sites_fractional": [["O", 0.723, 0.8777, 0.126], ["O", 0.4169, 0.8669, 0.58], ["Y", 0.9698, 0.4034, 0.8289], ["O", 0.7233, 0.0465, 0.6972], ["Y", 0.981, 0.5732, 0.2742], ["Y", 0.0591, 0.9353, 0.7132], ["N", 0.3581, 0.9479, 0.1108], ["Y", 0.7338, 0.2957, 0.3392], ["O", 0.8298, 0.2529, 0.5038], ["O", 0.8807, 0.9719, 0.2682], ["Hf", 0.8112, 0.8131, 0.2852], ["O", 0.1618, 0.1923, 0.1843], ["Y", 0.1615, 0.4988, 0.0601], ["O", 0.2502, 0.7466, 0.4025], ["O", 0.4801, 0.4684, 0.3368], ["Hf", 0.1829, 0.1822, 0.8393], ["Hf", 0.6813, 0.501, 0.7859], ["Y", 0.9926, 0.2535, 0.0975], ["O", 0.3758, 0.4172, 0.6141], ["Y", 0.9963, 0.187, 0.6032], ["O", 0.5122, 0.7961, 0.0008], ["Y", 0.0785, 0.7132, 0.5071], ["Y", 0.5398, 0.9772, 0.6826], ["Hf", 0.2996, 0.1092, 0.1087], ["O", 0.8203, 0.6592, 0.1895], ["O", 0.6832, 0.16, 0.9793], ["O", 0.3472, 0.0884, 0.4751], ["O", 0.6067, 0.0677, 0.2437], ["N", 0.5962, 0.3823, 0.8955], ["N", 0.5382, 0.5645, 0.7187], ["Y", 0.1784, 0.446, 0.5641], ["N", 0.7482, 0.4755, 0.4], ["O", 0.9348, 0.0061, 0.5783], ["Hf", 0.8018, 0.8928, 0.6235], ["N", 0.0408, 0.5307, 0.4594], ["O", 0.4081, 0.2246, 0.0432], ["O", 0.1492, 0.6332, 0.1994], ["O", 0.8208, 0.2429, 0.1809], ["O", 0.7536, 0.6412, 0.8771], ["O", 0.027, 0.4297, 0.1607], ["Y", 0.4189, 0.6279, 0.0439], ["Y", 0.5796, 0.8161, 0.4645], ["Hf", 0.7022, 0.213, 0.6235], ["Hf", 0.2938, 0.9124, 0.453], ["O", 0.4515, 0.9202, 0.355], ["O", 0.1086, 0.3095, 0.9354], ["O", 0.2448, 0.3044, 0.4561], ["Y", 0.2274, 0.8141, 0.1944], ["O", 0.4805, 0.6449, 0.4771], ["Y", 0.5268, 0.8839, 0.185], ["Y", 0.7761, 0.0606, 0.139], ["O", 0.3777, 0.1759, 0.267], ["O", 0.0835, 0.7935, 0.8261], ["O", 0.8606, 0.3649, 0.9742], ["O", 0.341, 0.7835, 0.801], ["O", 0.5922, 0.5814, 0.0859], ["O", 0.257, 0.751, 0.0042], ["O", 0.8382, 0.2402, 0.7356], ["Y", 0.8451, 0.0843, 0.8519], ["Hf", 0.3742, 0.8897, 0.9433], ["O", 0.0257, 0.1054, 0.7944], ["O", 0.9771, 0.7673, 0.3493], ["O", 0.6019, 0.0185, 0.5046], ["Hf", 0.204, 0.6773, 0.8415], ["O", 0.6297, 0.3665, 0.1807], ["O", 0.4741, 0.0029, 0.8587], ["Y", 0.3547, 0.2255, 0.6072], ["O", 0.8601, 0.5226, 0.7228], ["Hf", 0.2112, 0.1635, 0.356], ["Y", 0.0125, 0.9719, 0.3987], ["O", 0.6833, 0.3894, 0.6403], ["Y", 0.7004, 0.7158, 0.0326], ["O", 0.9183, 0.0951, 0.0218], ["O", 0.1921, 0.1489, 0.6668], ["O", 0.5777, 0.2503, 0.4506], ["O", 0.645, 0.8226, 0.6508], ["Y", 0.6435, 0.563, 0.2671], ["O", 0.3394, 0.2611, 0.8051], ["O", 0.8716, 0.896, 0.7937], ["Y", 0.5096, 0.1859, 0.8873], ["O", 0.9362, 0.7662, 0.6253], ["Y", 0.5481, 0.4654, 0.5227], ["O", 0.5336, 0.1815, 0.6893], ["O", 0.2172, 0.6231, 0.6647], ["O", 0.3968, 0.7194, 0.2085], ["O", 0.6361, 0.7553, 0.2941], ["O", 0.0434, 0.3632, 0.6575], ["Y", 0.8728, 0.4494, 0.5452], ["Y", 0.3361, 0.593, 0.3237], ["Y", 0.4449, 0.3408, 0.1978], ["Hf", 0.7068, 0.3248, 0.0282], ["O", 0.2429, 0.0601, 0.9412], ["Hf", 0.5107, 0.0937, 0.383], ["O", 0.1467, 0.8961, 0.5501], ["O", 0.0535, 0.1537, 0.424], ["O", 0.3057, 0.5407, 0.909], ["O", 0.7741, 0.8471, 0.4532], ["Y", 0.918, 0.6964, 0.8006], ["Y", 0.4177, 0.4372, 0.802], ["O", 0.3322, 0.4828, 0.1492], ["Y", 0.4055, 0.6898, 0.6465], ["N", 0.1945, 0.9799, 0.3178], ["O", 0.0605, 0.5687, 0.8895]]}, "structure_after_r2scan": {"lattice_angstrom": [[11.398, -0.263, -0.21], [-0.263, 11.681, -0.104], [-0.21, -0.104, 11.755]], "sites_fractional": [["O", 0.7149, 0.8723, 0.1305], ["O", 0.4149, 0.8739, 0.5777], ["Y", 0.9722, 0.3954, 0.8247], ["O", 0.7259, 0.041, 0.6991], ["Y", 0.9697, 0.5683, 0.2845], ["Y", 0.0791, 0.9493, 0.7147], ["N", 0.36, 0.9536, 0.1094], ["Y", 0.7413, 0.2942, 0.3311], ["O", 0.8317, 0.2525, 0.5004], ["O", 0.8815, 0.9674, 0.2645], ["Hf", 0.8041, 0.8123, 0.2881], ["O", 0.1621, 0.1914, 0.184], ["Y", 0.1465, 0.5137, 0.0641], ["O", 0.2426, 0.7495, 0.4002], ["O", 0.4878, 0.4779, 0.3378], ["Hf", 0.1821, 0.1892, 0.8457], ["Hf", 0.6883, 0.488, 0.7866], ["Y", 0.9968, 0.2551, 0.0962], ["O", 0.3865, 0.4, 0.6096], ["Y", 0.9912, 0.1859, 0.5995], ["O", 0.5101, 0.7971, 0.0043], ["Y", 0.0628, 0.7181, 0.5225], ["Y", 0.5378, 0.9842, 0.6854], ["Hf", 0.2998, 0.1114, 0.1091], ["O", 0.8145, 0.6619, 0.1878], ["O", 0.6797, 0.1578, 0.9777], ["O", 0.3466, 0.0905, 0.4698], ["O", 0.6133, 0.0705, 0.2501], ["N", 0.6002, 0.3781, 0.8961], ["N", 0.5494, 0.5584, 0.7198], ["Y", 0.1901, 0.4449, 0.5641], ["N", 0.7886, 0.4761, 0.3761], ["O", 0.9424, 0.9986, 0.5854], ["Hf", 0.8021, 0.8867, 0.6261], ["N", 0.051, 0.5351, 0.4696], ["O", 0.4078, 0.2285, 0.0451], ["O", 0.127, 0.6486, 0.1903], ["O", 0.8215, 0.2406, 0.1752], ["O", 0.7602, 0.6319, 0.8814], ["O", 0.023, 0.43, 0.1684], ["Y", 0.4091, 0.6331, 0.055], ["Y", 0.573, 0.822, 0.4622], ["Hf", 0.6941, 0.2074, 0.6109], ["Hf", 0.2899, 0.9119, 0.4527], ["O", 0.4523, 0.9256, 0.3569], ["O", 0.1109, 0.315, 0.9414], ["O", 0.2376, 0.2949, 0.4649], ["Y", 0.2174, 0.8191, 0.1936], ["O", 0.4718, 0.6475, 0.4876], ["Y", 0.5255, 0.8845, 0.1896], ["Y", 0.7769, 0.056, 0.1364], ["O", 0.3804, 0.184, 0.2684], ["O", 0.0986, 0.76, 0.7403], ["O", 0.865, 0.3556, 0.9689], ["O", 0.3465, 0.7886, 0.8007], ["O", 0.5823, 0.5825, 0.089], ["O", 0.2479, 0.7572, 0.9942], ["O", 0.8371, 0.2421, 0.7281], ["Y", 0.8448, 0.089, 0.8494], ["Hf", 0.3778, 0.8905, 0.9455], ["O", 0.0211, 0.1212, 0.7934], ["O", 0.9632, 0.7645, 0.3637], ["O", 0.6045, 0.0465, 0.5137], ["Hf", 0.2121, 0.6691, 0.8344], ["O", 0.631, 0.368, 0.1787], ["O", 0.4707, 0.0067, 0.8579], ["Y", 0.3479, 0.2153, 0.6105], ["O", 0.8661, 0.5141, 0.7243], ["Hf", 0.2081, 0.1594, 0.3528], ["Y", 0.0087, 0.9667, 0.4036], ["O", 0.6839, 0.386, 0.6307], ["Y", 0.6981, 0.7114, 0.0299], ["O", 0.9178, 0.0907, 0.0219], ["O", 0.1958, 0.1188, 0.6804], ["O", 0.5826, 0.2592, 0.4449], ["O", 0.6323, 0.8212, 0.6495], ["Y", 0.6543, 0.5572, 0.2632], ["O", 0.3366, 0.2695, 0.8041], ["O", 0.8927, 0.8935, 0.7896], ["Y", 0.5037, 0.194, 0.8857], ["O", 0.8927, 0.7398, 0.613], ["Y", 0.5405, 0.4627, 0.5269], ["O", 0.5309, 0.1805, 0.6912], ["O", 0.2736, 0.5827, 0.6946], ["O", 0.3874, 0.7306, 0.2126], ["O", 0.6292, 0.7479, 0.3008], ["O", 0.0592, 0.3577, 0.6614], ["Y", 0.8786, 0.4485, 0.5441], ["Y", 0.3398, 0.605, 0.3323], ["Y", 0.4393, 0.3526, 0.1959], ["Hf", 0.7105, 0.3202, 0.0293], ["O", 0.2324, 0.0659, 0.9434], ["Hf", 0.5102, 0.1016, 0.38], ["O", 0.1436, 0.8995, 0.5459], ["O", 0.0509, 0.1474, 0.4244], ["O", 0.3033, 0.5406, 0.9215], ["O", 0.7667, 0.8664, 0.4526], ["Y", 0.9189, 0.6911, 0.7919], ["Y", 0.4051, 0.4506, 0.7945], ["O", 0.3202, 0.4934, 0.1619], ["Y", 0.4416, 0.7032, 0.6643], ["N", 0.1882, 0.9784, 0.3158], ["O", 0.0594, 0.5754, 0.8878]]}, "run_times": ["r²SCAN and HSE06 on the channel's crystal in our DFT code (8 atoms): 8 s on 16 vCPUs (Intel Xeon).", "melt, quench and vibrations of the glass with PET-MAD, 6 runs (103 atoms): 1,022 to 2,383 s each on 4 vCPUs (AMD EPYC, Intel Xeon).", "r²SCAN relaxation of the glass in our DFT code, 6 runs (103 atoms): 270 to 509 s each on 16 vCPUs (AMD EPYC, Intel Xeon).", "levels of the glass in our DFT code, once with HSE06 and twice with dielectric-dependent PBE0, 6 runs (103 atoms): 287 to 366 s each on 16 vCPUs (AMD EPYC).", "melt and quench of the insulator on the channel with PET-MAD, 10 runs (272 atoms): 714 to 2,335 s each on 16 vCPUs (AMD EPYC, Intel Xeon).", "r²SCAN relaxation of the stack in our DFT code, 10 runs (368 atoms): 187 to 953 s each on 16 vCPUs (AMD EPYC, Intel Xeon)."]}